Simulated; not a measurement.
{"formula": "Cs2Hg2SnCl4", "space_group": "I4/mmm", "property": "optical response and colour of a metal", "method": {"name": "r²SCAN+rVV10", "program": "dft", "known_error": "In our tests on 21 metals, its reflectance near 633 nm missed the measured one by 4 percentage points in the median, but by 19 to 28 in copper, TiN and AuAl₂, and in an earlier test by 38 in VN."}, "notes": ["The spectrum is that of independent particles, without local fields or spin–orbit coupling. The free electrons' damping isn't calculated, but taken as 0.1 eV. The transitions between bands are smeared by 0.1 eV, and their lifetimes, which would smooth peaks and dips, are left out.", "A reflectance is a flat surface's at normal incidence, and the colour is that of its mirror reflection in daylight. They and ε are means over polarisations. The film is free-standing and has that mean ε, and the sunlight is AM1.5G. The sphere is far smaller than the wavelength, and a value for a range is a mean over photon energy. The dip is the lowest clear local minimum from 390 to 750 nm, and its place is only rough.", "The lowest plasmon is taken as the first energy at which ε₁ rises through zero with an ε₂ under 2, or under 5 if that zero is sharp. The strongest peak of energy loss can lie far higher."], "caution": "Some of these results are doubtful; see the notes after them.", "structure": {"cell": {"a": 8.193, "c": 8.452}, "sites": [["Cs", "4d", 0, 0.5, 0.25], ["Hg", "4e", 0, 0, 0.3369], ["Sn", "2a", 0, 0, 0], ["Cl", "8h", 0.2374, 0.2374, 0]], "relaxed_in": "r²SCAN+rVV10", "starting_structure": "a calculated one from the Alexandria database"}, "values": {"unscreened_plasma_energy_of_free_electrons_eV": 1.75, "least_unscreened_plasma_energy_over_polarisations_eV": 0.43, "polarisation_of_plasmon_and_onset": "along c", "lowest_plasmon_eV": 2.33, "interband_onset_eV": null, "width_of_clear_window_above_plasmon_eV": 0.12, "reflectance_percent": {"450 nm": 19, "550 nm": 41, "633 nm": 42, "650 nm": 42}, "permittivity_at_633_nm": {"ε1": 2.4, "ε2": 0.06}, "dip_in_reflectance": {"wavelength_nm": 520, "reflectance_percent": 13}, "interband_ε2": {"0.5 eV": 7.5, "0.75 eV": 1.2, "1 eV": 0.33, "1.25 eV": 0.12, "1.5 eV": 0.05, "2 eV": 0.01, "3 eV": 1.5, "5 eV": 3.2}, "colour_CIELAB": {"L*": 65, "a*": 12, "b*": 25, "C*": 27}, "sunlight_absorbed_by_an_opaque_piece_percent": 64, "daylight_through_a_10_nm_film_percent": 95, "width_of_hyperbolic_range_eV": 2.01, "absorption_of_a_small_sphere_in_water_um2_per_um3": {"400 to 700 nm": 23, "700 to 1350 nm": 0.82}, "mean_interband_ε2_from_800_to_2500_nm": 1.0}, "ground_state": {"method": "r²SCAN+rVV10", "program": "dft", "energy_above_hull_meV_per_atom": 51, "magnetic_order": "none"}, "notes_on_the_results": {"notes": ["The free electrons' plasma energy is 1.75 eV (0.4 across c and 3.0 along c). The plasmon is given for light polarised along c, where the crystal conducts best. With the transitions between bands, the lowest plasmon lies at 2.33 eV, where that polarisation's ε₁ rises through zero and ε₂, with the free electrons' part, is 0.17. By axis, the lowest plasmons are: none under 8 eV (a zero at 0.15 eV is too damped) across c and 2.33 eV along c.", "Up to 8 eV, the mean ε₂ of the transitions between bands has local peaks of 3.5 at 4.2 eV and 4.0 at 5.7 eV. For light polarised along c, the ε₂ of the transitions between bands is already over 1 at 0.3 eV, the lowest energy that is looked at, so no onset is given. But it falls under 1 higher up. Counting only energies below 5 eV, it stays there longest from 0.99 eV, and that stretch ends at 2.44 eV. It stays under 1 from the plasmon up to 2.44 eV, which is a clear window of 0.12 eV.", "At 633 nm, by axis, ε is 5.2 + 0.02i across c and −3.2 + 0.14i along c. Depending on the polarisation, it reflects 15% across c and 96% along c, a contrast of 81 points.", "Between 0.5 and 5 eV, a small sphere of it in water absorbs with its most prominent peak at 1.93 eV, where its cross-section for each volume is 429 μm² per μm³ and ε is −3.5 + 0.14i for the polarisation that absorbs most. The sphere's plasmon needs ε₁ near −3.5 and a small ε₂.", "From 0.3 eV, the lowest energy that is looked at, to 2.31 eV the crystal is hyperbolic: ε₁ is negative for one polarisation and positive for another, and in both larger in size than ε₂. The loss matters least at 1.74 eV, where ε is 5.0 + 0.02i across c and −5.5 + 0.21i along c. Its upper end is set by the negative ε₁, and just beyond it ε is −0.07 + 0.15i along c.", "Its free electrons move almost only along one direction. Such a metal often opens a gap by a Peierls distortion, which needs a larger cell or less symmetry than the relaxation allows."]}, "run_times": {"this_property": ["r²SCAN+rVV10 single point with independent-particle optics (9 atoms, 5×5×5 k-mesh, 127 bands, k·p interpolation between the k-points): 72 s on 4 vCPUs (Intel Xeon)."]}}